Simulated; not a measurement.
{"formula": "Na2Fe(SO4)2·4H2O", "space_group": "P2_1/c", "property": "relaxed structure and formation energy", "method": {"name": "r²SCAN+U (U = 2.5 eV on Fe)", "program": "dft", "known_error": "On oxides and halides with a U in our tests, it missed measured formation enthalpies by 0.03 eV per atom and volumes by 1% on average. Its competing phases and elements may have used one too. Put on one zero, their energies agreed within 0.13 meV per atom in nine of ten, but about one magnetic run in fifty ended in another state."}, "notes": ["The hull is built from a list of measured and predicted phases of these elements, in the same method. Most of those were relaxed by a learned potential and then loosely by DFT, which in a few left the potential's cell as it was.", "The energies of the metals with a U, and of O₂, F₂ and Cl₂, each have a shift that is fitted to measured formation enthalpies.", "The formation energy leaves out zero-point energy, which matters with so much hydrogen.", "A label such as H1 counts that element's sites, in the structure's order.", "The formation energy is relative to bcc Na, Fe's fitted energy, H₂ molecules, orthorhombic S₈ and O₂'s fitted energy.", "Our list of phases has no other structure of this formula, so none was compared.", "In our tests on oxides, the gap in r²SCAN with a U missed measured ones by 0.5 eV on average, and was about as often too wide as too narrow.", "r²SCAN+U can choose the wrong magnetic order, or give one to a crystal that really has none."], "caution": "Some of these results are doubtful; see the notes after them.", "structure": {"cell": {"a": 5.493, "b": 8.238, "c": 11.145, "beta": 99.56}, "sites": [["Na", "4e", 0.1202, 0.0722, 0.3642], ["Fe", "2a", 0, 0, 0], ["H", "4e", 0.2239, 0.6372, 0.339], ["H", "4e", 0.233, 0.0524, 0.8133], ["H", "4e", 0.2456, 0.7209, 0.0156], ["H", "4e", 0.3302, 0.7034, 0.6414], ["S", "4e", 0.376, 0.2138, 0.6345], ["O", "4e", 0.1256, 0.5371, 0.331], ["O", "4e", 0.1833, 0.7189, 0.5798], ["O", "4e", 0.2102, 0.0861, 0.5777], ["O", "4e", 0.3211, 0.1291, 0.0703], ["O", "4e", 0.3532, 0.2319, 0.7654], ["O", "4e", 0.3615, 0.6725, 0.8713]], "relaxed_in": "r²SCAN+U (U = 2.5 eV on Fe)", "before_relaxation": {"source": "a measured one from the Crystallography Open Database", "space_group": "P2_1/c", "cell": {"a": 5.551, "b": 8.252, "c": 11.162, "beta": 100.2}, "sites": [["Na", "4e", 0.1276, 0.069, 0.3624], ["Fe", "2a", 0, 0, 0], ["H", "4e", 0.206, 0.617, 0.34], ["H", "4e", 0.21, 0.028, 0.821], ["H", "4e", 0.228, 0.729, 0.047], ["H", "4e", 0.289, 0.707, 0.632], ["S", "4e", 0.3699, 0.2126, 0.6345], ["O", "4e", 0.129, 0.537, 0.3348], ["O", "4e", 0.1808, 0.7153, 0.5839], ["O", "4e", 0.2065, 0.0858, 0.5776], ["O", "4e", 0.3162, 0.1321, 0.0696], ["O", "4e", 0.3453, 0.2322, 0.7633], ["O", "4e", 0.372, 0.6715, 0.8694]]}}, "values": {"formation_energy_eV_per_atom": -1.509, "energy_above_hull_meV_per_atom": 0, "band_gap_eV": 3.67, "gap_is_direct": true, "least_direct_gap_eV": 3.67, "density_g_per_cm3": 2.44, "volume_Å3_per_atom": 9.95, "magnetic_order": "ferromagnetic", "kind_of_order_is_decided_in_this_method": false, "net_moment_μB_per_formula_unit": 4.0, "dimensions_of_bonding": 3, "is_polar": false, "nearest_neighbours_Å": {"H–O": 0.98, "S–O": 1.46, "Fe–O": 2.1, "Na–O": 2.35}, "neighbours": {"Na": "6 O at 2.35 to 2.54 Å [NaO₆ octahedron, angles 75 to 113°]", "Fe": "6 O (2 at 2.10, 2 at 2.13 and 2 at 2.18 Å) [FeO₆ octahedron]", "H1, H3 and H4": "1 O at 0.98 Å, facing 1 O at 1.75 to 1.89 Å (O–H···O 162 to 169°)", "H2": "1 O at 0.98 Å, facing 1 O at 1.74 Å (O–H···O 166°)", "S": "4 O (1 at 1.46 and 3 at 1.49 Å)", "O1 and O2": "2 H at 0.98 Å (103 to 108° apart), 1 Fe at 2.13 to 2.18 Å and 1 Na at 2.38 to 2.54 Å", "O3": "1 S at 1.46 Å and 2 Na at 2.35 and 2.41 Å", "O4": "1 S at 1.49 Å and 1 Fe at 2.10 Å (S–O–Fe 135°)", "O5 and O6": "1 S at 1.49 Å and 1 Na at 2.41 to 2.43 Å"}, "shortest_distances_of_other_pairs_Å": {"Na–Na": 3.69, "Na–Fe": 3.93}, "lowest_mixture_of_other_formulas": [{"formula": "Na2Fe(SO4)2·2H2O", "space_group": "P2_1/c", "share_of_atoms": 0.76, "formation_energy_eV_per_atom": -1.637, "structure_is_from": "the Materials Project"}, {"formula": "H2O", "space_group": "Cmc2_1", "share_of_atoms": 0.24, "formation_energy_eV_per_atom": -1.094, "structure_is_from": "the Materials Project"}], "energy_above_that_mixture_meV_per_atom": -2}, "measured": ["Measured at 301 K: a = 5.551 Å, b = 8.252 Å, c = 11.162 Å and β = 100.20° (Acta Crystallographica E, 2008; COD 2217413). The relaxed volume is 1.2% smaller. In the measured cell, the relaxed fractional coordinates put every atom but H within 0.07 Å of its measured place, and every H within 0.39 Å. A measured place of H is often rough, above all where it was found with X-rays, which hardly see H and put it too near the atom that it is bonded to."], "notes_on_the_results": {"notes": ["DFT reaches this structure both by itself and after a learned potential has taken the relaxation's first steps. No distortion of lower symmetry was looked for, except any that an order of spins or orbitals brings, so the crystal may be unstable against one.", "The lowest orders that were compared lie within 1 meV per magnetic atom of each other, so in this method the crystal would order only below about 10 K, if at all, unless other pairs of spins couple more strongly.", "Through its 6 O, Na shares an edge with 1 Na, and corners with 2 Fe and 4 S. Through its 6 O, Fe shares corners with 4 Na and 2 S. Through its 4 O, S shares corners with 4 Na and 1 Fe.", "The relaxed crystal is itself among the listed phases, one from the Materials Project, and the Materials Project or the COD lists a sample in its space group.", "The magnetic order is undecided, since the lowest states are too close to rank with confidence.", "Occupations of the d shells' natural orbitals, out of 1 for each spin, with U = 2.5 eV on Fe: Fe, majority 1.00 × 4, 0.99 and minority 0.99, 0.10, 0.08, 0.03, 0.02.", "The electrons with a U may settle in several states, and this is the lowest that a search found in this cell.", "The band gap is direct, at the zone-boundary point k = (0.5, 0, 0). Both edges of the gap belong to the minority spin. The valence bands are as high at Γ, to within 0.01 eV. Here k is in the reciprocal axes of the conventional cell."]}, "run_times": {"relaxation_and_ground_state": ["The learned potential PET-OMat, first guess at the structure, which DFT may not use (50 atoms): 50 s on 4 vCPUs (AMD EPYC).", "r²SCAN+U single point, 18 runs: from 8 s (50 atoms, 24 k-points, light settings) to 81 s (50 atoms, 84 k-points, spin-polarised) on 16 vCPUs (AMD EPYC), summing to 7.5 min.", "r²SCAN+U search for the lowest filling of the orbitals, 3 runs (50 atoms, 6 k-points, spin-polarised, light settings): 66 s to 2.6 min each on 4 vCPUs (AMD EPYC), summing to 5.7 min.", "r²SCAN+U relaxation, 2 runs (50 atoms, spin-polarised, 8 steps): 38 s (16 k-points) and 48 s (24 k-points) on 16 vCPUs (AMD EPYC).", "r²SCAN+U single point with band energies, 2 runs (50 atoms, 84 k-points, spin-polarised): 37 s (bands at 10 k-points) and 69 s (bands at 75 k-points) on 16 vCPUs (AMD EPYC).", "Together these used 3.3 vCPU-hours."]}}